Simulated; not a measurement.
{"title": "The residual resistivity of RuAl (CsCl type) with Ge on sites of Al, 11.8 for each 100 of all its sites, which is 24% of its Al sites", "composition, at.%": {"Ru": 50.0, "Al": 38.2, "Ge": 11.8}, "the perfect crystal": "RuAl (CsCl type), Pm-3m (221)", "series": ["The residual resistivity of RuAl (CsCl type) with Ge on sites of Al", "The residual resistivity of RuAl (CsCl type) with defects, about 12 for each 100 of all the crystal's sites", "The residual resistivity of aluminides with Ge on sites of Al, about 12 for each 100 of all the crystal's sites"], "method": "The Kubo–Greenwood formula, summed by our own script on the levels and velocities of plane-wave PAW DFT in VASP 6.6.1, in r²SCAN, PBEsol and LDA, all on structures that PBEsol relaxed at 400 eV on 2×2×2 k-points. Each method has one self-consistent run on each cell, on 8 other inequivalent k-points, at 400 eV, with a Gaussian smearing of 0.1 eV and the PBE PAW datasets Al, Ge and Ru. The runs have no spin, and no moments were tried. A periodic cell conducts perfectly by itself, so each one's conductivity, as a mean over directions, was summed with an added scattering rate η of 0.1 to 0.5 eV (a Lorentzian's half width), and fitted to 1/(ρ + aη) + cη. The result is the cells' mean ρ, and the extrapolation is our own. The atoms are at rest, so it leaves out phonons, as well as grain boundaries, surfaces, spin–orbit coupling and localisation beyond the cell.", "structures found by": "Three supercells of different shapes each had 106 Ru and 106 Al sites. In each, 25 random Al atoms were replaced by Ge. Each cell was shaken and relaxed on the learned potential PET-MAD, and PBEsol then relaxed its atoms and its cell. The disorder is frozen in, and wasn't annealed. We didn't calculate whether the crystal would hold so much, or would hold it in this form, so a real film may instead have other defects, clusters or a second phase.", "our tests": "We compared about 680 of our results with about 3 defects for each 100 sites, in PBEsol, with the dilute limit by another method and program, which they needn't match exactly. In hosts with ample carriers, about 530 defects with no spin gave a median of 0.99 times that limit, with four fifths between 0.78 and 1.22 times, and all between 0.3 and 2.5. Another 70 weak scatterers, whose limit is under 5 µΩ·cm, gave 0.8 to 2.3 times, and 34 that were run with spin 0.2 to 1.9. In semimetals and other hosts with few carriers, 46 gave 0.1 to 3.3 times. That leaves out the cases that we call unresolved and ten whose guests lay in another place, and no larger amount was compared. The functionals share these errors, so their spread is no bound on them.", "lab check": "This method narrowly passed its lab check on crystals. r²SCAN (or PBEsol, for three with moments) was off by a factor of 1.32 on average, where our limit for passing is 1.35, against the measured residual resistivities of 21 crystals with 2 to 26% of vacancies or solutes. It gave 0.6 to 1.3 times the measured value, but 3.5 times for one nitride whose perfect crystal is unstable. It put in the right order all ten pairs that differ only in amount, and whose measured values differ by over 20%. None had interstitials or exchanged atoms, and none was of NiAl, TiN, Ru, Mo, Rh or Ir.", "results": {"r²SCAN": {"the residual resistivity, in µΩ·cm": 4.4, "the same from each cell alone, µΩ·cm": [3.9, 4.3, 4.8], "the same from η of 0.2 to 0.6 eV, µΩ·cm": 4.9, "the same for the perfect crystal, which should give zero, µΩ·cm": 0.2, "states at the Fermi level, per eV and atom": 0.69, "the perfect crystal's states there": 0.78}, "PBEsol": {"the residual resistivity, in µΩ·cm": 4.0, "the same from each cell alone, µΩ·cm": [3.4, 4.2, 4.4], "the same from η of 0.2 to 0.6 eV, µΩ·cm": 4.6, "the same for the perfect crystal, which should give zero, µΩ·cm": 0.2, "states at the Fermi level, per eV and atom": 0.72, "the perfect crystal's states there": 0.81}, "LDA": {"the residual resistivity, in µΩ·cm": 4.0, "the same from each cell alone, µΩ·cm": [3.4, 4.2, 4.5], "the same from η of 0.2 to 0.6 eV, µΩ·cm": 4.6, "the same for the perfect crystal, which should give zero, µΩ·cm": 0.2, "states at the Fermi level, per eV and atom": 0.72, "the perfect crystal's states there": 0.81}}, "the methods' range, as % of their mean": 10, "the resistivity over the number of defects for each 100 of all the sites, µΩ·cm": {"r²SCAN": 0.37, "PBEsol": 0.34, "LDA": 0.34}, "the relaxed cells, in PBEsol": {"density, g/cm³": 8.71, "the perfect crystal's density, g/cm³": 8.06, "swelling over the perfect crystal with as many sites, % by volume (unsure by 0.5 points or more)": 0.3, "the largest principal strain of any cell against the perfect crystal, at equal volumes, % (unsure by up to 2 points)": 0.2, "rms move of the atoms from their sites, Å": 0.04, "shortest and typical distance from an atom of the first element to the nearest of the second, Å": {"Ge–Ge": [3.0, 3.08], "Ge–Al": [2.92, 2.97], "Ge–Ru": [2.49, 2.53], "Al–Al": [2.89, 2.93], "Al–Ru": [2.52, 2.56], "Ru–Ru": [2.87, 2.94]}}, "the first cell": {"vectors, Å": [[-0.002, -11.91, 5.957], [2.979, -5.958, -11.92], [14.906, 2.981, 2.981]], "atoms, Å": [["Al", 4.5, -10.47, -7.49], ["Al", 4.47, -16.37, -4.47], ["Al", 4.5, -13.43, -4.51], ["Al", 4.47, -10.38, -1.45], ["Al", 4.47, -10.43, 1.49], ["Al", 4.44, -10.38, 4.47], ["Al", 4.47, -7.44, -4.43], ["Al", 4.47, -7.48, -1.5], ["Al", 4.48, -7.45, 1.49], ["Al", 4.47, -7.44, 4.47], ["Al", 4.51, -4.47, -7.47], ["Al", 4.47, -4.46, 1.53], ["Al", 7.41, -10.42, -7.45], ["Al", 4.43, -13.37, 1.49], ["Al", 4.44, -1.49, 1.53], ["Al", 7.45, -16.38, -4.47], ["Al", 7.41, -13.39, -4.47], ["Al", 7.49, -13.39, -1.53], ["Al", 7.49, -10.46, -4.47], ["Al", 7.42, -10.43, -1.49], ["Al", 7.46, -10.39, 1.45], ["Al", 7.49, -7.45, -7.5], ["Al", 7.45, -7.44, -1.45], ["Al", 7.46, -7.44, 1.49], ["Al", 7.45, -7.44, 4.43], ["Al", 7.46, -4.47, -7.49], ["Al", 7.5, -4.46, -1.45], ["Al", 7.44, -4.51, 1.44], ["Al", 7.49, -1.53, -1.49], ["Al", 10.43, -7.4, -7.41], ["Al", 10.44, -4.46, -10.4], ["Al", 10.43, -13.44, -1.49], ["Al", 10.39, -10.38, -4.47], ["Al", 10.43, -10.38, 1.53], ["Al", 10.47, -10.42, 4.47], ["Al", 10.47, -7.45, -4.48], ["Al", 10.44, -7.4, -1.5], ["Al", 10.42, -7.45, 1.49], ["Al", 10.43, -7.44, 4.48], ["Al", 13.45, -13.43, -4.47], ["Al", 10.42, -4.46, -7.45], ["Al", 10.46, -4.51, -4.47], ["Al", 10.42, -4.46, -1.49], ["Al", 10.44, -4.46, 1.5], ["Al", 10.47, -4.46, 4.43], ["Al", 10.44, -1.48, -1.44], ["Al", 10.44, -1.48, 1.5], ["Al", 13.38, -7.45, -7.46], ["Al", 10.4, 1.49, 1.49], ["Al", 13.41, -13.39, -1.49], ["Al", 13.41, -10.42, -1.46], ["Al", 13.41, -10.42, 1.49], ["Al", 13.42, -10.42, 4.42], ["Al", 13.37, -7.41, -4.47], ["Al", 13.42, -7.45, -1.49], ["Al", 13.42, -7.44, 1.48], ["Al", 13.41, -7.43, 4.48], ["Al", 13.41, -7.44, 7.45], ["Al", 13.41, -4.47, -7.46], ["Al", 13.42, -4.46, -4.46], ["Al", 13.38, -4.46, -1.49], ["Al", 13.41, -4.5, 1.5], ["Al", 13.41, -4.51, 4.43], ["Al", 13.41, -1.49, -4.46], ["Al", 13.37, -1.49, -1.53], ["Al", 16.4, -4.43, -7.4], ["Al", 16.39, -13.43, -1.53], ["Al", 16.36, -10.38, 1.53], ["Al", 1.49, -13.36, 1.49], ["Al", 16.36, -7.45, -1.46], ["Al", 1.49, -10.42, -1.5], ["Al", 1.49, -10.43, 1.49], ["Al", 1.48, -10.42, 4.47], ["Al", 16.35, -4.47, -4.51], ["Al", 1.49, -7.44, -1.45], ["Al", 1.48, -7.44, 1.49], ["Al", 4.5, -13.4, -7.45], ["Al", 1.49, -4.46, -1.45], ["Al", 1.53, -4.46, 1.48], ["Al", 1.49, -1.49, -1.49], ["Al", 4.47, -7.45, -10.48], ["Ge", 4.47, -13.41, -1.49], ["Ge", 4.47, -10.42, -4.48], ["Ge", 4.47, -7.44, -7.45], ["Ge", 4.47, -4.48, -4.52], ["Ge", 4.48, -4.52, -1.45], ["Ge", 4.48, -1.44, -1.49], ["Ge", 7.45, -10.42, 4.47], ["Ge", 7.46, -7.5, -4.47], ["Ge", 10.43, -13.4, -4.47], ["Ge", 7.49, -4.46, -4.46], ["Ge", 7.45, -4.47, 4.47], ["Ge", 7.41, -13.35, 1.49], ["Ge", 7.45, -1.49, 1.48], ["Ge", 10.43, -10.42, -1.49], ["Ge", 10.48, -1.49, -4.47], ["Ge", 13.36, -10.42, -4.47], ["Ge", 16.44, -10.46, -4.52], ["Ge", 13.42, -1.54, 1.43], ["Ge", 13.41, -1.48, 4.48], ["Ge", 13.42, 1.55, 1.5], ["Ge", 16.39, -10.42, -1.44], ["Ge", 16.39, -7.39, -4.42], ["Ge", 16.4, -4.51, -1.49], ["Ge", 16.39, -1.49, -4.52], ["Ge", 1.44, -4.41, -4.41], ["Ru", 17.83, -8.91, -5.95], ["Ru", 14.91, 2.97, 2.98], ["Ru", 2.94, -14.85, -5.94], ["Ru", 2.96, -14.87, -2.95], ["Ru", 2.94, -11.9, -5.96], ["Ru", 3.01, -11.92, -3.0], ["Ru", 3.0, -11.93, -0.03], ["Ru", 2.99, -11.92, 2.99], ["Ru", 2.98, -8.95, -8.93], ["Ru", 3.01, -8.93, -5.98], ["Ru", 2.98, -8.94, -3.02], ["Ru", 2.97, -8.93, 0.0], ["Ru", 2.97, -8.93, 2.97], ["Ru", 2.99, -5.96, -8.9], ["Ru", 2.95, -5.95, -5.94], ["Ru", 2.97, -5.92, -3.03], ["Ru", 2.99, -5.95, -0.01], ["Ru", 2.98, -5.97, 2.97], ["Ru", 2.97, -3.03, -5.96], ["Ru", 3.03, -3.02, -2.97], ["Ru", 3.02, -2.97, -0.04], ["Ru", 2.99, -0.01, -0.01], ["Ru", 5.96, -14.9, -5.96], ["Ru", 5.95, -14.87, -2.95], ["Ru", 5.94, -11.88, -5.94], ["Ru", 5.92, -11.9, -2.97], ["Ru", 5.96, -11.95, -0.01], ["Ru", 5.98, -11.92, 3.0], ["Ru", 5.93, -8.91, -8.93], ["Ru", 5.94, -8.91, -5.96], ["Ru", 5.98, -8.93, -3.02], ["Ru", 5.96, -8.93, 0.01], ["Ru", 5.97, -8.96, 2.99], ["Ru", 5.99, -8.93, 5.96], ["Ru", 5.94, -5.97, -8.92], ["Ru", 5.97, -5.96, -5.93], ["Ru", 5.96, -5.9, -3.01], ["Ru", 5.94, -5.95, -0.02], ["Ru", 5.96, -5.94, 3.0], ["Ru", 5.98, -2.98, -5.91], ["Ru", 5.93, -3.0, -2.98], ["Ru", 5.93, -2.95, -0.02], ["Ru", 6.01, -2.98, 2.97], ["Ru", 5.98, -0.01, -0.02], ["Ru", 8.95, -14.87, -3.01], ["Ru", 8.97, -11.92, -5.97], ["Ru", 8.98, -11.91, -2.97], ["Ru", 8.96, -11.93, 0.02], ["Ru", 8.93, -11.92, 2.96], ["Ru", 8.94, -8.93, -5.98], ["Ru", 8.94, -8.92, -2.97], ["Ru", 8.97, -8.95, -0.03], ["Ru", 8.93, -8.95, 3.0], ["Ru", 8.91, -8.92, 5.95], ["Ru", 8.96, -5.97, -8.96], ["Ru", 8.9, -5.96, -5.94], ["Ru", 8.9, -5.97, -3.01], ["Ru", 8.95, -5.96, 0.01], ["Ru", 8.93, -5.94, 3.0], ["Ru", 8.91, -2.96, -5.91], ["Ru", 8.93, -2.95, -3.03], ["Ru", 8.94, -2.96, 0.03], ["Ru", 8.9, -2.98, 2.98], ["Ru", 8.91, 0.01, -0.01], ["Ru", 11.92, -14.86, -2.99], ["Ru", 11.91, -11.91, -5.94], ["Ru", 11.91, -11.9, -3.0], ["Ru", 11.89, -11.9, -0.01], ["Ru", 11.91, -11.92, 2.96], ["Ru", 11.93, -8.97, -5.98], ["Ru", 11.93, -8.96, -2.97], ["Ru", 11.91, -8.94, -0.02], ["Ru", 11.93, -8.92, 2.98], ["Ru", 11.93, -8.94, 5.96], ["Ru", 11.91, -5.97, -8.96], ["Ru", 11.93, -5.95, -5.97], ["Ru", 11.93, -5.96, -2.97], ["Ru", 11.92, -5.96, 0.0], ["Ru", 11.91, -5.97, 2.98], ["Ru", 11.9, -5.92, 5.99], ["Ru", 11.92, -2.97, -5.95], ["Ru", 11.9, -2.97, -2.99], ["Ru", 11.93, -2.97, 0.02], ["Ru", 11.95, -2.94, 2.99], ["Ru", 11.96, 0.02, 0.04], ["Ru", 11.98, -0.01, 2.97], ["Ru", 14.9, -14.91, -2.99], ["Ru", 14.91, -11.85, -2.99], ["Ru", 14.93, -11.92, -0.01], ["Ru", 14.94, -11.94, 2.98], ["Ru", 14.92, -8.93, -5.92], ["Ru", 14.94, -8.97, -3.04], ["Ru", 14.91, -8.94, -0.02], ["Ru", 14.9, -8.92, 2.98], ["Ru", 14.89, -8.94, 5.97], ["Ru", 14.92, -6.0, -5.98], ["Ru", 14.92, -5.95, -2.98], ["Ru", 14.91, -5.93, -0.01], ["Ru", 14.91, -5.96, 2.98], ["Ru", 14.91, -5.95, 5.97], ["Ru", 14.89, -2.96, -5.95], ["Ru", 14.97, -2.97, -2.95], ["Ru", 14.93, -2.98, -0.02], ["Ru", 14.87, -2.94, 2.99], ["Ru", 14.88, 0.0, 0.03], ["Ru", 14.85, -0.01, 2.97]]}, "run_times": ["relaxations with the learned potential PET-MAD, and not DFT, 4 runs (212 atoms): 21 to 30 s each on 4 vCPUs (AMD EPYC).", "PBEsol relaxation, in VASP, 4 runs (212 atoms): 563 to 1,393 s each on 32 vCPUs (AMD EPYC, Intel Xeon).", "r²SCAN single point with optical matrix elements, in VASP, 6 runs (212 atoms): 1,900 to 4,203 s each on 32 vCPUs (AMD EPYC).", "PBEsol single point with optical matrix elements, in VASP, 6 runs (212 atoms): 965 to 2,742 s each on 32 vCPUs (AMD EPYC, Intel Xeon).", "LDA single point with optical matrix elements, in VASP, 6 runs (212 atoms): 1,950 to 2,440 s each on 32 vCPUs (AMD EPYC, Intel Xeon)."]}